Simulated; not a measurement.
{"fragment": "chd", "formula": "C6H8", "covered_by": "(EtCp)*, 3 in the cell, or 1.9 a nm²", "abbreviations": {"EtCp": "ethylcyclopentadienyl, C7H9", "chd": "1,3-cyclohexadiene, C6H8"}, "face": "Ir(111)", "about": "Part of a network of reactions for the thermal atomic layer deposition of Ir on itself. The slab was cut from the crystal at rev-vdW-DF2's lattice (a = 3.859 Å), and is 11.1 Å thick, with its lowest 67% of atoms held. In rev-vdW-DF2's tests of this slab with Cl, CO and an adatom, a finer k-mesh than the energies' moved an energy of adsorption by up to 0.02 eV (1.0%), a wider cell (where the site was the same) by 0.05 eV (2.3%), and more held layers by 0.06 eV (2.9%), where the percentages are of those energies' mean size.", "method": "Plane-wave PAW DFT in our DFT code. rev-vdW-DF2 made the structures and vibrations, from starts that learned potentials proposed, and r²SCAN+rVV10, optB88-vdW and RPBE are single points on those structures. optB88-vdW is close kin to rev-vdW-DF2, so their agreement shows little. RPBE has no dispersion, so it binds large fragments too weakly, to the slab and to each other. A star marks what is adsorbed. Energies are electronic, with no zero-point energy unless they say so. PET-MAD ran with D3 dispersion. The slab is Ir150, with its lowest 100 atoms held, in a cell of 1.61 nm² by 30 Å, with a dipole correction. Its k-mesh is 2×2 shifted for structures and 3×3 shifted for energies, which are extrapolated from a Gaussian smearing of 0.2 eV. Each energy had a search for lower electronic states. rev-vdW-DF2's also tested for a magnet, and the other methods have spin only where it found one. In a bond or a structure the slab's atoms are marked (s) and the layer's (l), and z is from the slab's highest atom under the layer alone. Atoms count as bonded within 1.22 times the sum of their covalent radii plus 0.1 Å, and hollows of different stacking aren't told apart. Wavenumbers are with the slab held still, so by the reduced mass the stretch of a bond to one of its atoms is too low, by up to about half where that atom is much the lighter. The layer is held still too, so the stretch of a heavy atom's bond to one of its light atoms can be several times too low. The layer's copies are spectators, and whatever the equation names is added to them. Every structure has that same count, which stay whole on the slab but are arranged anew, and its energy is taken against the layer alone, as its own search arranged it, which needn't be the lowest way. What is added can squeeze the spectators into the rest of a small cell, which can cost more than on a wide face at this coverage. Only a metal atom that is added, bare or in a complex, may bond to spectators, and not if one of its ligands is their like. Any other bond to one counts as another species, and so as another step. Whether such a layer would form, or last at a process's temperature, isn't tested here.", "the_layer_alone_in_rev-vdW-DF2": {"copies_by_their_bonds": {"C to 1 Ir (×5)": 3}}, "known_errors": ["Against 9 binding energies of H, O and small molecules on Ru, Rh and Ir, derived from measurements, the mean absolute error was 0.33 eV (29% of the mean size) in rev-vdW-DF2, 0.49 (43%) in r²SCAN+rVV10, 0.33 (29%) in optB88-vdW and 0.29 (25%) in RPBE. In rev-vdW-DF2, all of them were too strong. RPBE's error is mostly that of NH₃ and two alkanes, which it binds too weakly or not at all. In rev-vdW-DF2, 7 differences between them of over 0.2 eV (0.61 on average) were 25% off, and 100% had the right sign. So rev-vdW-DF2 missed our pass mark (0.2 eV and 25%, with differences under 50% off and 85% right in sign). Trends between faces are barely tested. No measured case had a halogen, a precursor or a large ligand, or was on Mo or a compound.", "That check is of clean faces. Among spectators only two values were checked, water's binding among O on Ru and CO's barrier to burning among O on Rh (with 0.44 of a layer, against the measured 0.5), and the mean absolute error was 0.18 eV (20% of the mean size) in rev-vdW-DF2, 0.33 (37%) in r²SCAN+rVV10, 0.18 (21%) in optB88-vdW and 0.27 (30%) in RPBE. These are too few for a pass.", "A lower arrangement may exist. A fragment that is no step's reactant has seldom had such a start.", "Of 161 random states and tops on covered faces, a search twice as long from another seed found one lower by over 0.1 eV for 29 (18%), by 1.12 eV at most, and only a higher one for 25. It found one for 1 of the 2 that had none.", "In 14 random cases with no spin in the narrower cells, VASP's r²SCAN+rVV10 gave the saddles' heights over their two ends within 0.008 eV of this program's on average (1.0% of their mean size), and 0.04 eV at worst."], "search": "The learned potential PET-MAD relaxed 73 starts, and then 32 changes to the lowest. Some were set aside, as it broke up (3 starts). Another learned potential relaxed the lowest again. DFT relaxed 3 of the proposed structures.", "reaction": "chd(g) → chd*", "its_energy_eV": {"covered": {"rev-vdW-DF2": -2.12, "r²SCAN+rVV10": -2.49, "optB88-vdW": -2.05, "RPBE": -0.33, "range": "2.16 eV, 124% of their mean size (0.44 eV without RPBE)", "signs": "agree"}, "clean": {"rev-vdW-DF2": -2.53, "r²SCAN+rVV10": -2.96, "optB88-vdW": -2.38, "RPBE": -0.81}}, "rise_from_the_clean_face_eV": {"rev-vdW-DF2": 0.4, "r²SCAN+rVV10": 0.47, "optB88-vdW": 0.33, "RPBE": 0.48, "range": "0.15 eV, 36% of their mean size (0.14 eV without RPBE)", "signs": "agree"}, "in_rev-vdW-DF2": {"bonded": "C to 1 Ir (×4)", "bonded_on_the_clean_face": "C to 1 Ir (×4)", "bonds_to_the_slab_Å": {"C1–Ir(s)": [2.23], "C3–Ir(s)": [2.16], "C5–Ir(s)": [2.13], "C13–Ir(s)": [2.19]}, "own_bonds_Å": {"C1–C3": 1.48, "C3–C5": 1.51, "C5–C7": 1.53, "C7–C10": 1.53, "C1–C13": 1.43, "C10–C13": 1.51}, "bader_charge_e": -0.26, "bader_charges_e": {"C1": -0.09, "C3": -0.08, "C5": -0.08, "C7": 0.05, "C10": 0.04, "C13": -0.07}, "work_function_eV": {"the_layer_alone": 3.85, "with_it": 3.73}, "wavenumbers_cm-1": "120 126 176 232 238 354 417 451 520 537 596 722 809 817 848 862 884 911 940 974 1027 1055 1071 1130 1141 1185 1234 1276 1301 1306 1347 1378 1405 1410 2634 2852 2906 2910 2923 2946 3011 3027", "to_the_nearest_spectators_Å": ["H4–H(l) 2.04", "H4–H(l) 2.24", "H6–H(l) 2.38"], "structure_Å": "C1 0.00 0.00 1.95; H2 -0.86 0.64 2.17; C3 1.32 0.65 1.86; H4 1.45 1.53 2.52; C5 2.46 -0.35 1.90; H6 3.40 0.17 2.15; C7 2.24 -1.49 2.89; H8 2.20 -1.04 3.90; H9 3.11 -2.17 2.88; C10 0.95 -2.27 2.65; H11 1.15 -3.13 1.96; H12 0.61 -2.75 3.59; C13 -0.17 -1.41 2.11; H14 -1.18 -1.74 2.39; Ir(s) -0.21 -0.98 -0.04; Ir(s) 1.24 1.38 -0.17; Ir(s) 2.61 -0.94 -0.14; H(l) -0.29 2.59 2.50; H(l) 2.29 3.60 2.51; H(l) 5.76 0.20 2.51"}, "notes": ["Some of the clean face's values are from a cell of another width."], "run_times": ["a search for a fragment's layers with the learned potential PET-MAD (262 atoms): 4,219 s on 16 vCPUs (AMD EPYC).", "anneals by molecular dynamics, and relaxations with a learned potential, and not DFT (198 atoms): 129 s on one shared H100.", "relaxations with a learned potential, and not DFT, 2 runs (198 to 212 atoms): 2 s each on one shared H100.", "rev-vdW-DF2 relaxation of a slab in our DFT code, 7 runs (198 to 212 atoms): 288 to 1,351 s each on 16 vCPUs (AMD EPYC, Intel Xeon).", "a run of our DFT code that needed more memory, 2 runs (198 atoms): 354 to 375 s each on 16 vCPUs (AMD EPYC).", "rev-vdW-DF2 single point on a slab in our DFT code, with a search for lower electronic states, 3 runs (198 to 212 atoms): 743 to 1,034 s each on 32 vCPUs (AMD EPYC).", "a search for a fragment's poses with the learned potential PET-MAD (164 atoms): 1,058 s on 16 vCPUs (AMD EPYC).", "a search for a fragment's poses among spectators with the learned potential PET-MAD (212 atoms): 1,392 s on 16 vCPUs (Intel Xeon).", "r²SCAN+rVV10 single point on a slab in our DFT code, with a search for lower electronic states (198 atoms): 1,107 s on 16 vCPUs (AMD EPYC).", "optB88-vdW single point on a slab in our DFT code, with a search for lower electronic states (198 atoms): 340 s on 16 vCPUs (AMD EPYC).", "RPBE single point on a slab in our DFT code, with a search for lower electronic states (198 atoms): 311 s on 16 vCPUs (AMD EPYC).", "rev-vdW-DF2 single point on a slab in our DFT code, with a search for lower electronic states (198 atoms): 130 s on 16 vCPUs (AMD EPYC).", "rev-vdW-DF2 force constants of an adsorbate by finite differences in our DFT code, 3 runs (212 atoms): 1,548 to 4,274 s each on 16 vCPUs (AMD EPYC, Intel Xeon).", "r²SCAN+rVV10 single point on a slab in our DFT code, with a search for lower electronic states (212 atoms): 853 s on 32 vCPUs (Intel Xeon).", "optB88-vdW single point on a slab in our DFT code, with a search for lower electronic states (212 atoms): 137 s on 32 vCPUs (AMD EPYC).", "RPBE single point on a slab in our DFT code, with a search for lower electronic states (212 atoms): 108 s on 32 vCPUs (AMD EPYC)."]}